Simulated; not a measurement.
{"material": "Cr(110) on Ta₂Si(101) (CuAl₂ structure)", "family": "metal films on silicides and a germanide", "design": {"metal": "Cr(110)", "substrate": "Ta2Si(101)"}, "interface": "Cr(110) on Ta₂Si(101) (CuAl₂ structure)", "metal_structure": "bcc", "model": "A clean film on a clean face, at 0 K. It is strained to a common cell with at least six of its atoms to a layer, and never to a smaller one or a multiple of that, even where the two lattices match, so it usually meets the face at many different sites. The work of adhesion is the work to part them, or twice the metal's surface energy if that is less. The contact angle follows from it by the Young–Dupré equation.", "method": "r²SCAN+rVV10 with PAW at 450 eV, in our DFT code. The learned potential PET-MAD searched for the face's reconstruction and the film's placing, and DFT relaxed the lowest that it found, with the ceramic's lower half held and the film's outer layers rigid. There is no dipole correction. Each material's crystal and surface energy, and an insulator's band edges, were calculated once beforehand, and aren't among this design's timed runs.", "check_against_measurements": {"summary": "No measurement of wetting was found for these crystals, so the values are unchecked. On insulating oxides and halides, the same method's changes were 0.73 J/m² off, against 0.84 for predicting none.", "properties": {}}, "warnings": ["This method makes chromium far too magnetic, with 2.4 to 2.8 μB inside test films and a lattice constant of 2.945 Å in our DFT code, and 2.7 μB and 2.950 Å for the crystal in VASP, against a measured 0.62 μB and 2.884 Å (as quoted by Harris-Lee et al. 2021, arXiv:2103.02532). Held nonmagnetic, in cells of other strains, its surface energy was a quarter higher, and its work to part about 0.1 J/m² higher on three oxides and 1.0 higher on one nitride. So its values needn't be real chromium's.", "The pair was screened for reactions by a potential with no spin, which can miss this metal's."], "work_of_adhesion_J_per_m2": 4.54, "work_to_part_J_per_m2": 4.54, "work_to_part_before_sides_relax_J_per_m2": 4.81, "work_to_part_by_PET_MAD_J_per_m2": 5.24, "given_back_as_sides_relax_J_per_m2": {"film": 0.19, "ceramic": 0.08}, "contact_angle_degrees": 63, "metal_surface_energy_J_per_m2": 3.13, "ceramic_surface_energy_mean_of_both_faces_J_per_m2": 3.06, "first_layer_above_highest_ceramic_atom_angstrom": 1.98, "first_layer_to_nearest_ceramic_atom": {"Cr–Ta": {"least_angstrom": 2.51, "mean_angstrom": 2.72, "film_atoms": 8, "film_atoms_near_the_least": 6, "near_means_within_angstrom": 0.35}, "Cr–Si": {"least_angstrom": 2.51, "mean_angstrom": 2.65, "film_atoms": 8, "film_atoms_near_the_least": 8, "near_means_within_angstrom": 0.35}}, "in_the_top_angstrom_of_a_cell_of_the_bare_face": "1 Si and 2 Ta", "area_angstrom2": 48.9, "film_principal_strains": [0.0459, -0.0463], "angle_as_laid_between_film_shortest_in_plane_bond_and_face_shortest_repeat_degrees": 0.0, "k_mesh": [5, 3, 1], "crystals": ["Ta₂Si is indexed in I4/mcm, with a = 6.153 Å, c = 5.041 Å, as DFT relaxed it. It started from the Materials Project's entry mp-2783, which PET-MAD relaxed first."], "structure_relaxed_by_PET_MAD": {"cell_angstrom": [[5.028, 0.0, 0.0], [2.502, 9.734, 0.0], [0.0, 0.0, 29.084]], "elements": ["Ta", "Ta", "Si", "Si", "Ta", "Ta", "Ta", "Ta", "Si", "Si", "Ta", "Ta", "Ta", "Ta", "Si", "Si", "Ta", "Ta", "Ta", "Ta", "Si", "Si", "Ta", "Ta", "Ta", "Ta", "Si", "Si", "Ta", "Ta", "Ta", "Ta", "Si", "Si", "Ta", "Ta", "Cr", "Cr", "Cr", "Cr", "Cr", "Cr", "Cr", "Cr", "Cr", "Cr", "Cr", "Cr", "Cr", "Cr", "Cr", "Cr", "Cr", "Cr", "Cr", "Cr", "Cr", "Cr", "Cr", "Cr", "Cr", "Cr", "Cr", "Cr", "Cr", "Cr", "Cr", "Cr"], "positions_angstrom": [[4.283, 3.185, 5.583], [3.02, 8.052, 5.583], [1.822, 2.457, 5.5], [5.587, 7.324, 5.5], [3.151, 0.211, 6.112], [1.888, 5.078, 6.112], [0.558, 0.839, 7.254], [4.323, 5.706, 7.254], [5.666, 3.444, 7.668], [4.403, 8.31, 7.668], [3.126, 2.754, 7.96], [6.89, 7.62, 7.96], [3.117, 0.24, 9.278], [1.854, 5.107, 9.278], [4.363, 4.405, 9.57], [3.1, 9.272, 9.57], [0.628, 2.134, 9.935], [4.392, 7.001, 9.935], [3.068, 2.749, 11.175], [6.833, 7.616, 11.175], [4.394, 0.493, 11.562], [3.131, 5.36, 11.562], [5.632, 4.634, 11.88], [4.368, 9.501, 11.88], [0.648, 2.178, 13.173], [4.413, 7.045, 13.173], [3.109, 1.422, 13.453], [1.846, 6.288, 13.453], [3.196, 4.039, 13.843], [6.96, 8.906, 13.843], [5.61, 4.695, 15.212], [4.347, 9.562, 15.212], [1.903, 2.452, 15.671], [5.668, 7.319, 15.671], [4.42, 1.671, 15.589], [3.156, 6.538, 15.589], [4.271, 5.943, 17.669], [5.95, 3.578, 17.603], [5.36, 10.897, 17.615], [7.234, 8.599, 17.291], [6.623, 6.03, 17.615], [3.469, 3.732, 17.291], [8.036, 10.81, 17.669], [4.687, 8.445, 17.603], [5.73, 7.305, 19.53], [7.581, 4.843, 19.501], [6.915, 12.154, 19.546], [8.821, 9.669, 19.528], [5.056, 4.802, 19.528], [9.495, 12.172, 19.53], [6.318, 9.71, 19.501], [8.178, 7.287, 19.546], [4.134, 6.041, 21.502], [6.023, 3.608, 21.502], [5.385, 10.908, 21.502], [7.274, 8.474, 21.502], [6.648, 6.041, 21.502], [3.509, 3.607, 21.502], [7.899, 10.908, 21.502], [4.76, 8.474, 21.502], [5.704, 7.258, 23.584], [7.593, 4.824, 23.584], [6.955, 12.124, 23.584], [8.844, 9.691, 23.584], [5.079, 4.824, 23.584], [9.469, 12.124, 23.584], [6.33, 9.691, 23.584], [8.218, 7.258, 23.584]]}, "structure_relaxed_by_DFT": {"cell_angstrom": [[5.028, 0.0, 0.0], [2.502, 9.734, 0.0], [0.0, 0.0, 29.084]], "elements": ["Ta", "Ta", "Si", "Si", "Ta", "Ta", "Ta", "Ta", "Si", "Si", "Ta", "Ta", "Ta", "Ta", "Si", "Si", "Ta", "Ta", "Ta", "Ta", "Si", "Si", "Ta", "Ta", "Ta", "Ta", "Si", "Si", "Ta", "Ta", "Ta", "Ta", "Si", "Si", "Ta", "Ta", "Cr", "Cr", "Cr", "Cr", "Cr", "Cr", "Cr", "Cr", "Cr", "Cr", "Cr", "Cr", "Cr", "Cr", "Cr", "Cr", "Cr", "Cr", "Cr", "Cr", "Cr", "Cr", "Cr", "Cr", "Cr", "Cr", "Cr", "Cr", "Cr", "Cr", "Cr", "Cr"], "positions_angstrom": [[4.283, 3.185, 5.583], [3.02, 8.052, 5.583], [1.822, 2.457, 5.5], [5.587, 7.324, 5.5], [3.151, 0.211, 6.112], [1.888, 5.078, 6.112], [0.558, 0.839, 7.254], [4.323, 5.706, 7.254], [5.666, 3.444, 7.668], [4.403, 8.31, 7.668], [3.126, 2.754, 7.96], [6.89, 7.62, 7.96], [3.117, 0.24, 9.278], [1.854, 5.107, 9.278], [4.363, 4.405, 9.57], [3.1, 9.272, 9.57], [0.628, 2.134, 9.935], [4.392, 7.001, 9.935], [3.094, 2.762, 11.204], [6.858, 7.629, 11.204], [4.382, 0.503, 11.57], [3.119, 5.37, 11.57], [5.619, 4.666, 11.853], [4.356, 9.533, 11.853], [0.617, 2.171, 13.19], [4.382, 7.038, 13.19], [3.084, 1.434, 13.458], [1.821, 6.301, 13.458], [3.161, 4.052, 13.854], [6.926, 8.919, 13.854], [5.583, 4.745, 15.17], [4.32, 9.612, 15.17], [1.877, 2.487, 15.664], [5.642, 7.354, 15.664], [4.402, 1.715, 15.581], [3.138, 6.581, 15.581], [4.265, 5.991, 17.742], [5.95, 3.582, 17.711], [5.385, 10.916, 17.702], [7.193, 8.592, 17.404], [6.649, 6.049, 17.702], [3.428, 3.725, 17.404], [8.03, 10.858, 17.742], [4.687, 8.449, 17.711], [5.722, 7.289, 19.774], [7.591, 4.837, 19.75], [6.944, 12.135, 19.777], [8.832, 9.686, 19.769], [5.067, 4.819, 19.769], [9.487, 12.156, 19.774], [6.328, 9.704, 19.75], [8.207, 7.268, 19.777], [4.13, 6.056, 21.876], [6.018, 3.623, 21.876], [5.38, 10.923, 21.876], [7.269, 8.49, 21.876], [6.644, 6.056, 21.876], [3.504, 3.623, 21.876], [7.894, 10.923, 21.876], [4.755, 8.49, 21.876], [5.699, 7.273, 23.958], [7.588, 4.84, 23.958], [6.95, 12.14, 23.958], [8.839, 9.706, 23.958], [5.074, 4.839, 23.959], [9.464, 12.14, 23.959], [6.325, 9.706, 23.959], [8.213, 7.273, 23.959]]}, "run_times": ["search of a film's placings with PET-MAD (68 atoms): 50 s on 16 vCPUs (AMD EPYC).", "r²SCAN+rVV10 relaxation of a slab in our DFT code, 5 runs (32 to 68 atoms): 59 to 625 s each on 16 vCPUs (AMD EPYC, Intel Xeon)."]}